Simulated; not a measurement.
{"fragment": "Al(C2H5)", "formula": "AlC2H5", "face": "Ni₂Al₃(10-11)", "about": "Part of a network of reactions for the thermal atomic layer deposition of Ni2Al3 on itself. The slab was cut from the crystal at rev-vdW-DF2's lattice (a = 4.023, c = 4.895 Å), and is 8.5 Å thick, with its lowest 56% of atoms held and Al outermost. In rev-vdW-DF2 it had the lowest surface energy of 27 endings of 9 low-index faces that aren't polar, each in its smallest cell, at chemical potentials midway between those of the film's equilibria with its two neighbouring solids. In rev-vdW-DF2's tests of this slab with Cl, CO and an adatom, a finer k-mesh than the energies' moved an energy of adsorption by up to 0.01 eV (0.9%), a wider cell (where the site was the same) by 0.01 eV (0.9%), and more held layers by 0.04 eV (2.9%), where the percentages are of those energies' mean size.", "method": "Plane-wave PAW DFT. rev-vdW-DF2 made the structures and vibrations, from starts that learned potentials proposed, and r²SCAN+rVV10, optB88-vdW and RPBE are single points on those structures. optB88-vdW is close kin to rev-vdW-DF2, so their agreement shows little, and RPBE has no dispersion, so it binds large fragments too weakly. A star marks what is adsorbed. Each fragment is alone in its cell on a clean face, where a film that grows is crowded and rough. Energies are electronic, with no zero-point energy unless they say so. The slab is Al60Ni30, with its lowest 50 atoms held, in a cell of 1.21 nm² by 27.5 Å, with a dipole correction. Its k-mesh is 2×2 shifted for structures and 3×3 for energies, which are extrapolated from a Gaussian smearing of 0.2 eV. Each energy had a search for lower electronic states. rev-vdW-DF2's also tested for a magnet, and the other methods have spin only where it found one. Free molecules and solids were relaxed in rev-vdW-DF2 too, in cells and meshes of their own, and each method has one cutoff for them and the slab. Atoms count as bonded within 1.22 times the sum of their covalent radii plus 0.1 Å, and hollows of different stacking aren't told apart. Wavenumbers are with the slab held still, so by the reduced mass the stretch of a bond to one of its atoms is too low, by up to about half where that atom is much the lighter.", "search": "The learned potential PET-MAD relaxed 112 starts, which were made by docking it at random sites. It then tried 64 changes to the lowest. Another learned potential relaxed 144 more starts. DFT relaxed 5 of the proposed structures.", "known_errors": ["Against 9 binding energies of H, O and small molecules on Ru, Rh and Ir, derived from measurements, the mean absolute error was 0.33 eV (29% of the mean size) in rev-vdW-DF2, 0.49 (43%) in r²SCAN+rVV10, 0.33 (29%) in optB88-vdW and 0.29 (25%) in RPBE. In rev-vdW-DF2, all of them were too strong. RPBE's error is mostly that of NH₃ and two alkanes, which it binds too weakly or not at all. In rev-vdW-DF2, 7 differences between them of over 0.2 eV (0.61 on average) were 25% off, and 100% had the right sign. So rev-vdW-DF2 missed our pass mark (0.2 eV and 25%, with differences under 50% off and 85% right in sign). Trends between faces are barely tested. No measured case had a halogen, a precursor or a large ligand, or was on Mo or a compound.", "In all 26 whole reactions that were checked against tabulated enthalpies (of metal halides, carbonyls and RuO₄), all four methods put the way from the gaseous precursor to the film too far uphill, by a mean 1.6 to 1.9 eV a molecule (47% to 57% of the mean size). Their spread doesn't show this error, and how it's shared among the steps is unknown.", "A random 75 early fragments were searched again, about three times as hard and from another seed. In rev-vdW-DF2 that found a state over 0.1 eV lower (3% of a mean formation energy) in 6 of them, by at most 0.8 eV. The larger ones among them had had about 50 to 65 starts on PET-MAD, where later ones have 112."], "formation_energy_eV": {"reaction": "Al(solid) + 2 CH4(g) → Al(C2H5)* + 1.5 H2(g)", "rev-vdW-DF2": 0.69, "r²SCAN+rVV10": 0.82, "optB88-vdW": 0.54, "RPBE": 1.05, "range": "0.51 eV, 66% of their mean size (0.28 eV without RPBE)", "signs": "agree"}, "in_rev-vdW-DF2": {"bonded": "Al to 4 Al", "bonds_to_the_slab_Å": {"Al1–Al(s)": [2.6, 2.64, 2.67, 2.68]}, "own_bonds_Å": {"Al1–C2": 1.99, "C2–H3": 1.1, "C2–H4": 1.1, "C2–C5": 1.53, "C5–H6": 1.1, "C5–H7": 1.1, "C5–H8": 1.1}, "bader_charge_e": 0.34, "bader_charges_e": {"Al1": 1.03, "C2": -0.64, "H3": -0.01, "H4": -0.01, "C5": 0.04, "H6": -0.02, "H7": -0.02, "H8": -0.01}, "work_function_eV": {"clean": 3.87, "with_it": 4.04}, "largest_move_of_a_slab_atom_Å": 0.22, "wavenumbers_cm-1": "11 38 72 143 177 200 229 276 580 595 898 930 981 1151 1211 1360 1400 1443 1449 2917 2928 2962 2972 2986", "structure_Å": "Al1 0.00 0.00 1.88; C2 0.27 0.14 3.85; H3 -0.43 0.90 4.24; H4 -0.05 -0.82 4.31; C5 1.71 0.47 4.25; H6 2.03 1.44 3.83; H7 2.42 -0.29 3.88; H8 1.84 0.53 5.34; Al(s) -1.70 1.02 0.09; Al(s) 1.70 -1.01 0.08; Al(s) 1.00 1.67 0.09; Al(s) -0.98 -1.65 0.13"}, "run_times": ["a search for a fragment's poses with the learned potential PET-MAD (98 atoms): 545 s on 16 vCPUs (AMD EPYC).", "relaxations with a learned potential, and not DFT (98 atoms): 30 s on one shared H100.", "rev-vdW-DF2 relaxation of a slab, 6 runs (90 to 98 atoms): 31 to 322 s each on 16 vCPUs (AMD EPYC, Intel Xeon).", "rev-vdW-DF2 single point on a slab, with a search for lower electronic states, 3 runs (90 to 98 atoms): 22 to 587 s each on 16 vCPUs (AMD EPYC, Intel Xeon).", "r²SCAN+rVV10 single point on a slab, with a search for lower electronic states, 2 runs (90 to 98 atoms): 191 to 209 s each on 16 vCPUs (AMD EPYC, Intel Xeon).", "optB88-vdW single point on a slab, with a search for lower electronic states, 2 runs (90 to 98 atoms): 111 to 123 s each on 16 vCPUs (Intel Xeon).", "RPBE single point on a slab, with a search for lower electronic states, 2 runs (90 to 98 atoms): 31 to 205 s each on 16 vCPUs (AMD EPYC, Intel Xeon).", "rev-vdW-DF2 force constants of an adsorbate by finite differences in the DFT code, 2 runs (98 atoms): 704 to 782 s each on 16 vCPUs (Intel Xeon)."]}